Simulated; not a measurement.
{"molecule": "FeCl2(CO)4", "what": "How tetracarbonyldichloroiron ionises, takes up an electron and breaks into ions, in the gas", "formula": "C4Cl2FeO4", "ligands": {"CO": "carbonyl"}, "about": "Each species is calculated as one molecule in vacuum, in its lowest form found. Molecules are chosen to fill series, and some have never been made.", "series": ["The ions of MCl2(CO)4, in the gas", "The ions of Fe(CO)4X2, in the gas", "The ions of FeClₙ(CO)4, in the gas", "The ions of FeCl2(CO)ₙ, in the gas", "Ions by the loss of Cl from MCl2(CO)4, in the gas", "Ions by the loss of X from Fe(CO)4X2, in the gas", "Ions by the loss of Cl from FeCl2(CO)ₙ, in the gas", "Ions by the loss of CO from MCl2(CO)4, in the gas", "Ions by the loss of CO from Fe(CO)4X2, in the gas", "Ions by the loss of CO from FeClₙ(CO)4, in the gas", "Ions by the loss of CO from FeCl2(CO)ₙ, in the gas"], "method": {"program": "PySCF 2.15.1, with density fitting. Our own code converges most of its orbitals, by direct minimisation, moves the atoms, and does some of its sums in a faster order.", "structures": "Relaxed in ωB97X-D3(BJ) and def2-TZVP (def2-SVP on C and H past 12 atoms), with core potentials beyond Kr, and with diffuse s and p functions for an anion. Differences of its forces gave the harmonic vibrations. Hirshfeld's charges and spins rest on spherical, spin-restricted Hartree–Fock atoms in their ground configurations, with fractional fillings.", "search": "A neutral's shapes, conformers and spins were searched with the learned potential OrbMol-v2, and then with DFT. Each ion was relaxed in its likely spins, first in def2-SVP, from the neutral's structure, from forms that the potential proposed and, with up to 8 atoms, from stretched and bent ones. It's the lowest form that any start reached, even if its bonds changed. Other isomers weren't searched for, and may lie lower. For FeCl2(CO)4⁻, a low form with other bonds that the search had passed over was then tried in ωB97M-V. Whatever its spin, such a further form is given only if, with the shared terms, it's over 0.05 eV below the first in ωB97M-V, and below it in another functional too.", "energies": "Differences of single points on those structures, with all electrons and scalar relativity (X2C), in x2c-TZVPPall with diffuse s, p and d functions (on H, x2c-TZVPall with a diffuse s). Each electronic state is the lowest found in ωB97X-D3(BJ), and the other methods start from it. Open shells are unrestricted, and so is a singlet where that was found to lower it. The main method is ωB97M-V, whose VV10 term is added after convergence, and B2GP-PLYP is a double hybrid. Each species has the spin that is lowest in ωB97M-V, unless all three other functionals put another lower. PBE0, and r²SCAN more so, tend to spread a hole or an extra electron too widely, which makes such ions too stable. An anion counts only if it holds its electron, in ωB97M-V and at its own structure, since the energy of one that doesn't depends on the basis.", "shared_terms": "Every method's value includes the same spin–orbit shift, from two-component X2C with Boettger's screening, in a split-valence basis, with 30% exact and 70% non-collinear Slater exchange, whose spin part is scaled where a transition metal's spin would otherwise change. In tests that scaling itself lowered a state by up to 0.14 eV (2% of an ionisation energy), and which states had it isn't recorded. The shift can also miss much of a degenerate level's lowering, which matters most in small radicals of heavy metals. Adiabatic values and thresholds are for 0 K, with the same unscaled zero-point energies. Vertical ones have none. An affinity is positive where the anion lies below the neutral.", "neutrals_whose_search_was_refined_in_PBE0-D3(BJ)_in_dft": ["CO"]}, "checks_against_measurements": ["On 24 measured vertical ionisation energies of transition metals' compounds (d⁰ and d¹⁰ halides and oxides, metallocenes and two carbonyls), ωB97M-V is off by a mean of 0.22 eV (2.3%), which passes the limit of 5% that was set beforehand, as do its trends. It had no case like this one, so this counts as unchecked.", "On 23 measured adiabatic ionisation energies of transition metals' compounds (small oxides, carbonyls, Cp compounds and three monofluorides), ωB97M-V is off by a mean of 0.22 eV (2.9%), which passes the limit of 5% that was set beforehand, as do its trends. It had no case like this one, so this counts as unchecked.", "On 36 measured adiabatic electron affinities of transition metals' compounds (mostly oxides and carbonyls, with only two halides), ωB97M-V is off by a mean of 0.20 eV (9.8%), which passes the limit of 12% that was set beforehand, as do its trends. It had no case like this one, so this counts as unchecked.", "On 14 measured vertical detachment energies (two thirds of them of metal halides' closed-shell anions), ωB97M-V is off by a mean of 0.13 eV (2.7%), but that is too few to judge. It gave no value for 1 more. Its mean signed error is -2.0%, and its largest is 0.22 eV. Its differences between related molecules are 17% off, and 5 of the 5 that are clearly not zero have the right sign. The other methods' mean errors are PBE0-D3(BJ) 11.1% on 14, r²SCAN-D4 15.0% on 14, B2GP-PLYP-D3(BJ) 5.4% on 14, CCSD(T) 1.2% on 14.", "On 16 measured thresholds of dissociative ionisation (of halomethanes, three hydrides and three carbonyls), ωB97M-V is off by a mean of 0.25 eV (2.1%), which passes the limit of 3% that was set beforehand, as do its trends. It had no case like this one, so this counts as unchecked.", "Vertical affinities and the other thresholds have no check of their own."], "check_of_the_search": "120 of these molecules, of up to 25 atoms, were drawn at random and calculated again from other starts, with twice the search. Of 63 main-group ones, 59 kept their ionisation energies and adiabatic affinity within 0.05 eV (about 0.5% of an ionisation energy), and in 1 a value changed by over 0.2 eV or only one search found the ion. Of 57 with a transition metal, 54 kept their ionisation energies and adiabatic affinity within 0.05 eV (about 0.5% of an ionisation energy), and in none a value changed by over 0.2 eV or only one search found the ion.", "check_in_a_second_code": "Psi4 1.11 repeated ωB97M-V's single points for 56 small molecules drawn at random, from its own first guess and with no search for the electronic state. Of 99 adiabatic ionisation energies and affinities, 88 agree within 0.02 eV (about 0.2% of an ionisation energy, or 1% of an affinity), and 9 differ by over 0.1 eV. In 8 of those Psi4's total energies are the higher, as they would be if it stopped in a higher state. The median difference is 0.3 meV. ", "doubts": ["Some of these results are doubtful; see the notes after them."], "ionisation": {"vertical_ionisation_energy": {"eV": {"ωB97M-V": 9.23, "PBE0-D3(BJ)": 8.97, "r²SCAN-D4": 8.86, "B2GP-PLYP-D3(BJ)": 9.09}, "agreement": "They agree on its sign, and span 0.37 eV (4% of ωB97M-V's).", "of_which_eV": {"spin–orbit": -0.02}}, "adiabatic_ionisation_energy": {"eV": {"ωB97M-V": 8.96, "PBE0-D3(BJ)": 8.83, "r²SCAN-D4": 8.89, "B2GP-PLYP-D3(BJ)": 9.03}, "agreement": "They agree on its sign, and span 0.20 eV (2% of ωB97M-V's).", "of_which_eV": {"zero-point": -0.01, "spin–orbit": -0.01}}, "the_ion's_relaxation_from_the_neutral's_structure_in_ωB97M-V_eV": -0.27, "the_orbital_that_is_emptied_in_ωB97M-V": {"percent_on": {"Fe 3d": 75, "Cl 3p": 22}, "rms_radius_Å": 1.4, "without_that_electron_it_is_a": "doublet"}}, "attachment": {"vertical_electron_affinity": {"eV": {"ωB97M-V": 1.25, "PBE0-D3(BJ)": 1.55, "r²SCAN-D4": 1.53, "B2GP-PLYP-D3(BJ)": 1.67}, "agreement": "They agree on its sign, and span 0.42 eV (34% of ωB97M-V's).", "of_which_eV": {"spin–orbit": 0.0}}, "adiabatic_electron_affinity": {"eV": {"ωB97M-V": 2.04, "PBE0-D3(BJ)": 2.36, "r²SCAN-D4": 2.43, "B2GP-PLYP-D3(BJ)": 2.64}, "agreement": "They agree on its sign, and span 0.60 eV (29% of ωB97M-V's).", "of_which_eV": {"zero-point": 0.04, "spin–orbit": 0.0}}, "anion's_vertical_detachment_energy": {"eV": {"ωB97M-V": 2.94, "PBE0-D3(BJ)": 3.17, "r²SCAN-D4": 3.08, "B2GP-PLYP-D3(BJ)": 3.5}, "agreement": "They agree on its sign, and span 0.56 eV (19% of ωB97M-V's).", "of_which_eV": {"spin–orbit": 0.0}}, "the_ion's_relaxation_from_the_neutral's_structure_in_ωB97M-V_eV": -0.75, "the_extra_electron's_orbital_in_the_relaxed_anion_in_ωB97M-V": {"percent_on": {"Fe 3d": 68, "Cl 3p": 23}, "rms_radius_Å": 1.6, "without_that_electron_it_is_a": "singlet"}}, "breaking": {"a_threshold_is": "The least energy that an electron has to bring, for two parts at rest in their lowest forms. An ion can appear later than that, since no barrier or rate of breaking is calculated, and attachment happens only at the molecule's resonances, which aren't calculated either. A negative threshold means that the step gives out energy. To break a bond into neutrals or an ion pair, an electron usually has to excite the molecule first, which can take several eV more than the energy given. Only the breaks that are listed were calculated, and another, such as one within a ligand or the loss of H2 or HX, may need less.", "breaks": [{"parts": [{"species": "FeCl(CO)4", "name": "tetracarbonylchloroiron", "spins": {"FeCl(CO)4": "doublet", "FeCl(CO)4⁺": "singlet", "FeCl(CO)4⁻": "singlet"}, "in_ωB97M-V_eV": {"adiabatic ionisation energy": 7.92, "adiabatic electron affinity": 2.27}}, {"species": "Cl", "name": "chlorine atom", "spins": {"Cl": "doublet", "Cl⁺": "triplet", "Cl⁻": "singlet"}, "in_ωB97M-V_eV": {"adiabatic ionisation energy": 12.99, "adiabatic electron affinity": 3.59}}], "thresholds": [{"bond dissociation energy at 0 K": "FeCl2(CO)4 → FeCl(CO)4 + Cl", "eV": {"ωB97M-V": 2.76, "PBE0-D3(BJ)": 2.4, "r²SCAN-D4": 2.33, "B2GP-PLYP-D3(BJ)": 1.69}, "agreement": "They agree on its sign, and span 1.07 eV (39% of ωB97M-V's).", "of_which_eV": {"zero-point": -0.06, "spin–orbit": -0.04}}, {"dissociative ionisation": "e⁻ + FeCl2(CO)4 → FeCl(CO)4⁺ + Cl + 2 e⁻", "eV": {"ωB97M-V": 10.68, "PBE0-D3(BJ)": 10.63, "r²SCAN-D4": 10.73, "B2GP-PLYP-D3(BJ)": 10.63}, "agreement": "They agree on its sign, and span 0.10 eV (1% of ωB97M-V's).", "of_which_eV": {"zero-point": -0.04, "spin–orbit": -0.04}, "dissociation_energy_of_FeCl2(CO)4⁺_into_these_in_ωB97M-V_eV": 1.72}, {"dissociative ionisation": "e⁻ + FeCl2(CO)4 → FeCl(CO)4 + Cl⁺ + 2 e⁻", "eV": {"ωB97M-V": 15.75, "PBE0-D3(BJ)": 15.37, "r²SCAN-D4": 15.36, "B2GP-PLYP-D3(BJ)": 14.57}, "agreement": "They agree on its sign, and span 1.18 eV (7% of ωB97M-V's).", "of_which_eV": {"zero-point": -0.06, "spin–orbit": -0.01}, "dissociation_energy_of_FeCl2(CO)4⁺_into_these_in_ωB97M-V_eV": 6.79}, {"dissociative attachment": "e⁻ + FeCl2(CO)4 → FeCl(CO)4⁻ + Cl", "eV": {"ωB97M-V": 0.49, "PBE0-D3(BJ)": -0.08, "r²SCAN-D4": -0.51, "B2GP-PLYP-D3(BJ)": -2.14}, "agreement": "They disagree on its sign, and span 2.63 eV (537% of ωB97M-V's).", "of_which_eV": {"zero-point": -0.05, "spin–orbit": -0.04}, "dissociation_energy_of_FeCl2(CO)4⁻_into_these_in_ωB97M-V_eV": 2.52}, {"dissociative attachment": "e⁻ + FeCl2(CO)4 → FeCl(CO)4 + Cl⁻", "eV": {"ωB97M-V": -0.83, "PBE0-D3(BJ)": -1.12, "r²SCAN-D4": -1.24, "B2GP-PLYP-D3(BJ)": -1.82}, "agreement": "They agree on its sign, and span 0.99 eV (119% of ωB97M-V's).", "of_which_eV": {"zero-point": -0.06, "spin–orbit": 0.0}, "dissociation_energy_of_FeCl2(CO)4⁻_into_these_in_ωB97M-V_eV": 1.21}, {"ion pair": "e⁻ + FeCl2(CO)4 → FeCl(CO)4⁺ + Cl⁻ + e⁻", "eV": {"ωB97M-V": 7.09, "PBE0-D3(BJ)": 7.11, "r²SCAN-D4": 7.16, "B2GP-PLYP-D3(BJ)": 7.12}, "agreement": "They agree on its sign, and span 0.07 eV (1% of ωB97M-V's).", "of_which_eV": {"zero-point": -0.04, "spin–orbit": 0.0}}]}, {"parts": [{"species": "FeCl2(CO)3", "name": "tricarbonyldichloroiron", "spins": {"FeCl2(CO)3": "quintet", "FeCl2(CO)3⁺": "sextet", "FeCl2(CO)3⁻": "doublet"}, "in_ωB97M-V_eV": {"adiabatic ionisation energy": 8.87, "adiabatic electron affinity": 2.4}}, {"species": "CO", "name": "carbon monoxide", "spins": {"CO": "singlet", "CO⁺": "doublet"}, "in_ωB97M-V_eV": {"adiabatic ionisation energy": 14.21}, "notes": ["No form of CO⁻ was found that holds its electron and lies less than 1 eV above CO, in ωB97X-D3(BJ) and without zero-point energy."]}], "thresholds": [{"bond dissociation energy at 0 K": "FeCl2(CO)4 → FeCl2(CO)3 + CO", "eV": {"ωB97M-V": 0.47, "PBE0-D3(BJ)": 0.72, "r²SCAN-D4": 1.66, "B2GP-PLYP-D3(BJ)": 0.81}, "agreement": "They agree on its sign, and span 1.19 eV (253% of ωB97M-V's).", "of_which_eV": {"zero-point": -0.25, "spin–orbit": 0.0}}, {"dissociative ionisation": "e⁻ + FeCl2(CO)4 → FeCl2(CO)3⁺ + CO + 2 e⁻", "eV": {"ωB97M-V": 9.34, "PBE0-D3(BJ)": 9.36, "r²SCAN-D4": 10.07, "B2GP-PLYP-D3(BJ)": 9.52}, "agreement": "They agree on its sign, and span 0.73 eV (8% of ωB97M-V's).", "of_which_eV": {"zero-point": -0.21, "spin–orbit": 0.0}, "dissociation_energy_of_FeCl2(CO)4⁺_into_these_in_ωB97M-V_eV": 0.38}, {"dissociative ionisation": "e⁻ + FeCl2(CO)4 → FeCl2(CO)3 + CO⁺ + 2 e⁻", "eV": {"ωB97M-V": 14.69, "PBE0-D3(BJ)": 14.7, "r²SCAN-D4": 15.49, "B2GP-PLYP-D3(BJ)": 14.84}, "agreement": "They agree on its sign, and span 0.80 eV (5% of ωB97M-V's).", "of_which_eV": {"zero-point": -0.25, "spin–orbit": 0.0}, "dissociation_energy_of_FeCl2(CO)4⁺_into_these_in_ωB97M-V_eV": 5.73}, {"dissociative attachment": "e⁻ + FeCl2(CO)4 → FeCl2(CO)3⁻ + CO", "eV": {"ωB97M-V": -1.93, "PBE0-D3(BJ)": -2.12, "r²SCAN-D4": -2.2, "B2GP-PLYP-D3(BJ)": -1.94}, "agreement": "They agree on its sign, and span 0.27 eV (14% of ωB97M-V's).", "of_which_eV": {"zero-point": -0.13, "spin–orbit": 0.0}, "dissociation_energy_of_FeCl2(CO)4⁻_into_these_in_ωB97M-V_eV": 0.1}, {"ion pair": "e⁻ + FeCl2(CO)4 → FeCl2(CO)3⁻ + CO⁺ + e⁻", "eV": {"ωB97M-V": 12.28, "PBE0-D3(BJ)": 11.86, "r²SCAN-D4": 11.64, "B2GP-PLYP-D3(BJ)": 12.08}, "agreement": "They agree on its sign, and span 0.64 eV (5% of ωB97M-V's).", "of_which_eV": {"zero-point": -0.13, "spin–orbit": 0.0}}]}], "notes": ["In ωB97M-V the lowest dissociative ionisation here is e⁻ + FeCl2(CO)4 → FeCl2(CO)3⁺ + CO + 2 e⁻, at 9.34 eV. It's the lowest in the other methods too.", "In ωB97M-V the lowest dissociative attachment here is e⁻ + FeCl2(CO)4 → FeCl2(CO)3⁻ + CO, at -1.93 eV. Another is lower in B2GP-PLYP-D3(BJ)."]}, "structures": [{"species": "FeCl2(CO)4", "spin": "singlet", "spins_relaxed": ["singlet", "triplet", "quintet"], "electronic_energies_of_other_low_spins_over_this_one_eV": {"quintet": {"ωB97M-V": 0.47, "PBE0-D3(BJ)": 0.71, "r²SCAN-D4": 1.65, "B2GP-PLYP-D3(BJ)": 0.8}}, "starts_relaxed": {"by the learned potential": 42, "by DFT": 4}, "in_ωB97X-D3(BJ)": {"parts": [{"part": "Fe", "count": 1, "Hirshfeld_charge_e": 0.0}, {"part": "Cl", "count": 2, "distances_Å": {"Fe–Cl": 2.272}, "Hirshfeld_charge_e": -0.27}, {"part": "CO", "count": 4, "distances_Å": {"Fe–C": 1.877}, "Hirshfeld_charge_e": 0.14}], "angles_degrees": {"C–Fe–C": [90, 180], "C–Fe–Cl": [90], "Cl–Fe–Cl": [180]}, "zero_point_energy_eV": 1.007, "atoms_Å": "Fe 0.000 0.000 0.000; Cl -0.448 -0.092 2.225; Cl 0.449 0.090 -2.225; C 0.326 -1.849 -0.012; O 0.522 -2.955 -0.019; C 1.811 0.316 0.378; O 2.895 0.504 0.605; C -1.811 -0.317 -0.378; O -2.894 -0.510 -0.604; C -0.324 1.849 0.012; O -0.517 2.956 0.020"}}, {"species": "FeCl2(CO)4⁺", "spin": "doublet", "⟨S²⟩_in_ωB97M-V": 0.76, "spins_relaxed": ["doublet", "quartet", "sextet"], "electronic_energies_of_other_low_spins_over_this_one_eV": {"quartet": {"ωB97M-V": 0.27, "PBE0-D3(BJ)": 0.26, "r²SCAN-D4": 0.67, "B2GP-PLYP-D3(BJ)": 0.33}, "sextet": {"ωB97M-V": 0.31, "PBE0-D3(BJ)": 0.4, "r²SCAN-D4": 1.08, "B2GP-PLYP-D3(BJ)": 0.37}}, "starts_relaxed": {"by the learned potential": 48, "by DFT": 6}, "in_ωB97X-D3(BJ)": {"parts": [{"part": "Fe", "count": 1, "Hirshfeld_charge_e": 0.15, "Hirshfeld_spin": 0.86}, {"part": "Cl", "count": 2, "distances_Å": {"Fe–Cl": 2.172}, "Hirshfeld_charge_e": -0.08, "Hirshfeld_spin": 0.1}, {"part": "CO", "count": 4, "distances_Å": {"Fe–C": 1.942}, "Hirshfeld_charge_e": 0.25, "Hirshfeld_spin": -0.01}], "angles_degrees": {"C–Fe–C": [87, 93, 180], "C–Fe–Cl": [90], "Cl–Fe–Cl": [180]}, "zero_point_energy_eV": 1.001, "atoms_Å": "Fe 0.000 0.000 0.000; Cl -0.438 -0.079 2.126; Cl 0.438 0.080 -2.126; C 0.368 -1.907 0.002; O 0.584 -3.001 0.006; C 1.881 0.277 0.396; O 2.961 0.431 0.625; C -1.881 -0.277 -0.396; O -2.961 -0.432 -0.624; C -0.368 1.907 -0.002; O -0.584 3.001 -0.005"}}, {"species": "FeCl2(CO)4⁻", "spin": "doublet", "⟨S²⟩_in_ωB97M-V": 0.78, "spins_relaxed": ["doublet", "quartet"], "starts_relaxed": {"by the learned potential": 32, "by DFT": 5}, "in_ωB97X-D3(BJ)": {"parts": [{"part": "Fe", "count": 1, "Hirshfeld_charge_e": -0.08, "Hirshfeld_spin": 0.99}, {"part": "Cl", "count": 2, "distances_Å": {"Fe–Cl": 2.61}, "Hirshfeld_charge_e": -0.51, "Hirshfeld_spin": 0.08}, {"part": "CO", "count": 4, "distances_Å": {"Fe–C": 1.852}, "Hirshfeld_charge_e": 0.02, "Hirshfeld_spin": -0.03}], "angles_degrees": {"C–Fe–C": [90, 177], "C–Fe–Cl": [88, 89, 91, 92], "Cl–Fe–Cl": [180]}, "zero_point_energy_eV": 0.966, "atoms_Å": "Fe 0.000 0.000 0.000; Cl -0.597 0.115 2.538; Cl 0.600 -0.113 -2.537; C 0.187 -1.841 0.078; O 0.305 -2.968 0.108; C 1.782 0.203 0.465; O 2.867 0.328 0.769; C -1.805 -0.199 -0.362; O -2.914 -0.320 -0.564; C -0.164 1.836 -0.180; O -0.260 2.958 -0.309"}}], "notes_on_the_results": {"doubts": ["ωB97M-V lies 0.57 eV outside the other functionals' range for e⁻ + FeCl2(CO)4 → FeCl(CO)4⁻ + Cl (and over 0.3 eV for the adiabatic electron affinity and 2 more thresholds), so the main value is unsure. In smaller compounds of transition metals where it did so, CCSD(T) usually lay towards the others.", "The double hybrid lies 1.63 eV outside the other functionals' range for e⁻ + FeCl2(CO)4 → FeCl(CO)4⁻ + Cl (and over 0.6 eV for 2 more thresholds). Either side may be wrong, as where one determinant describes a species badly.", "The quintet of FeCl(CO)4⁺ lies too close to its singlet to be sure of its spin.", "The methods disagree on the spin of FeCl2(CO)3: the triplet is lower in r²SCAN-D4, by up to 0.37 eV. The relaxed FeCl2(CO)3 is taken as the quintet in every method.", "The methods disagree on the spin of FeCl2(CO)3: the singlet is lower in r²SCAN-D4, by up to 0.57 eV. The relaxed FeCl2(CO)3 is taken as the quintet in every method.", "The methods disagree on the spin of FeCl2(CO)3⁺: the quartet is lower in PBE0-D3(BJ) and r²SCAN-D4, by up to 0.34 eV. The relaxed FeCl2(CO)3⁺ is taken as the sextet in every method.", "In the reference determinant of B2GP-PLYP-D3(BJ), FeCl2(CO)3⁻ is a mixture of spins (⟨S²⟩ is 1.25, against 0.75 for a pure doublet), which makes B2GP-PLYP-D3(BJ) less sure.", "In the reference determinant of B2GP-PLYP-D3(BJ), FeCl2(CO)4⁻ at the neutral's structure is a mixture of spins (⟨S²⟩ is 0.93, against 0.75 for a pure doublet), which makes B2GP-PLYP-D3(BJ) less sure."]}, "run_times": ["search over shapes, conformers and spins, with the learned potential OrbMol-v2, 3 runs (9 to 11 atoms): 32 to 60 s each on 4 vCPUs (AMD EPYC).", "ωB97X-D3(BJ) relaxations of a neutral species, with its vibrations, and its single points in four functionals and with spin–orbit coupling, and its ions at that structure, its Hartree–Fock orbitals and its dipole in small fields, in PySCF, 3 runs (9 to 11 atoms): 2,316 to 5,180 s each on 8 vCPUs (AMD EPYC).", "search over the ions' shapes, conformers and spins, with the learned potential OrbMol-v2, 3 runs (9 to 11 atoms): 79 to 117 s each on 4 vCPUs (AMD EPYC).", "ωB97X-D3(BJ) relaxations of a cation, with its vibrations, and its single points in four functionals and with spin–orbit coupling, in PySCF, 3 runs (9 to 11 atoms): 2,756 to 6,595 s each on 8 vCPUs (AMD EPYC).", "ωB97X-D3(BJ) relaxations of an anion, with its vibrations, and its single points in four functionals and with spin–orbit coupling, in PySCF, 4 runs (9 to 11 atoms): 2,294 to 8,537 s each on 8 vCPUs (AMD EPYC).", "ωB97X-D3(BJ) relaxations of a neutral species, with its vibrations, and its single points in four functionals and with spin–orbit coupling, and its ions at that structure, its Hartree–Fock orbitals and its dipole in small fields, in PySCF, 2 runs (1 to 2 atoms): 20 to 21 s each on 4 vCPUs (AMD EPYC).", "ωB97X-D3(BJ) relaxations of a cation, with its vibrations, and its single points in four functionals and with spin–orbit coupling, in PySCF, 2 runs (1 to 2 atoms): 14 to 26 s each on 4 vCPUs (AMD EPYC).", "ωB97X-D3(BJ) relaxations of an anion, with its vibrations, and its single points in four functionals and with spin–orbit coupling, in PySCF (1 atoms): 13 s on 4 vCPUs (AMD EPYC).", "ωB97X-D3(BJ) relaxations of an anion, in PySCF (2 atoms): 14 s on 4 vCPUs (AMD EPYC)."]}